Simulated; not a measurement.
{"formula": "Sc5Ge2Te2", "space_group": "Cmce", "property": "relaxed structure and formation energy", "method": {"name": "r²SCAN", "program": "dft", "known_error": "On compounds other than oxides and halides in our tests, it missed measured formation enthalpies by 0.06 eV per atom and volumes by 1.6% on average. Its competing phases and elements may have used any of our builds. Put on one zero, their energies agreed within 0.13 meV per atom in nine of ten, but about one magnetic run in fifty ended in another state."}, "notes": ["A learned potential took the relaxation's first steps, and DFT finished it. No distortion of lower symmetry was looked for, except any that an order of spins or orbitals brings, so the crystal may be unstable against one.", "The values with spin–orbit coupling rest on a further run, with no atom moved and the spins started along c. All the others leave it out.", "The hull is built from a list of measured and predicted phases of these elements, in the same method. Most of those were relaxed by a learned potential and then loosely by DFT, which in a few left the potential's cell as it was.", "In our tests the cohesive energies of 22 transition metals missed by 0.4 eV per atom on average, and a compound carries its elements' errors in proportion.", "The states at the Fermi level are averaged over about 0.1 eV.", "A label such as Sc1 counts that element's sites, in the structure's order.", "The formation energy is relative to hcp Sc (ferromagnetic in r²SCAN, unlike the real metal; the moments lower that metal by about 40 meV per Sc atom), diamond Ge and trigonal Te.", "Our list of phases has no other structure of this formula, so none was compared."], "caution": "Some of these results are doubtful; see the notes after them.", "structure": {"cell": {"a": 14.33, "b": 7.437, "c": 7.418}, "sites": [["Sc", "4a", 0, 0, 0], ["Sc", "16g", 0.123, 0.1594, 0.3377], ["Ge", "8f", 0, 0.1407, 0.6386], ["Te", "8d", 0.2052, 0, 0]], "relaxed_in": "r²SCAN", "before_relaxation": {"source": "a calculated one from the Alexandria database", "space_group": "Cmce", "cell": {"a": 14.371, "b": 7.404, "c": 7.423}, "sites": [["Sc", "4a", 0, 0, 0], ["Sc", "16g", 0.1244, 0.1612, 0.3366], ["Ge", "8f", 0, 0.1402, 0.6377], ["Te", "8d", 0.2052, 0, 0]]}}, "values": {"formation_energy_eV_per_atom": -1.098, "energy_above_hull_meV_per_atom": 30, "cohesive_energy_eV_per_atom": 4.7, "band_gap_eV": 0.0, "states_at_fermi_level_per_eV_per_atom": 0.68, "unenhanced_sommerfeld_coefficient_mJ_per_K2_per_mol_of_atoms": 1.6, "density_g_per_cm3": 5.25, "volume_Å3_per_atom": 21.96, "magnetic_order": "ferromagnetic", "kind_of_order_is_decided_in_this_method": false, "net_moment_μB_per_formula_unit": 2.08, "formation_energy_with_spin_orbit_eV_per_atom": -1.094, "band_gap_with_spin_orbit_eV": 0.0, "states_at_fermi_level_with_spin_orbit_per_eV_per_atom": 0.67, "dimensions_of_bonding": 3, "is_polar": false, "nearest_neighbours_Å": {"Sc–Ge": 2.74, "Sc–Te": 2.94}, "neighbours": {"Sc1": "4 Ge (2 at 2.86 and 2 at 2.88 Å), 2 Te at 2.94 Å and 8 Sc (4 at 3.28 and 4 at 3.31 Å)", "Sc2": "3 Ge (1 at 2.74 and 2 at 2.85 Å), 3 Te (1 at 2.99, 1 at 3.01 and 1 at 3.04 Å) and 4 Sc at 3.28 to 3.53 Å", "Ge": "8 Sc at 2.74 to 2.88 Å and 1 Ge at 2.93 Å", "Te": "7 Sc at 2.94 to 3.04 Å"}, "lowest_mixture_of_other_formulas": [{"formula": "Sc5Ge3", "space_group": "P6_3/mcm", "share_of_atoms": 0.533, "formation_energy_eV_per_atom": -0.919, "structure_is_from": "the Materials Project"}, {"formula": "Sc7Te8", "space_group": "P-1", "share_of_atoms": 0.333, "formation_energy_eV_per_atom": -1.411, "structure_is_from": "our own calculations"}, {"formula": "Sc3GeTe2", "space_group": "Fddd", "share_of_atoms": 0.133, "formation_energy_eV_per_atom": -1.263, "structure_is_from": "Alexandria"}], "energy_above_that_mixture_meV_per_atom": 30}, "notes_on_the_results": {"notes": ["Through its 2 Te, Sc1 shares corners with 12 Sc (Sc–Te–Sc 67 to 146°). Through its 3 Te, Sc2 shares edges with 2 Sc, and corners with 14 Sc (Sc–Te–Sc 67 to 146°). That count leaves out Ge.", "The relaxed crystal is itself among the listed phases, one from Alexandria.", "The magnetic order is undecided, since the lowest states are too close to rank with confidence. DFT often gives a metal weak moments that the real one lacks, so this one's may not be real."]}, "run_times": {"relaxation_and_ground_state": ["The learned potential PET-MAD, first guess at the structure, which DFT may not use (18 atoms): 14 s on 4 vCPUs (AMD EPYC).", "r²SCAN single point, 62 runs: from 13 s (18 atoms, 90 k-points, light settings) to 12 min (18 atoms, 90 k-points, spin-polarised, light settings) on 4 vCPUs, summing to 2.3 h.", "r²SCAN single point, 5 runs (18 atoms, spin-polarised): from 3 s to 5 s (both of those: 90 k-points, light settings) on one H100 GPU, summing to 20 s.", "r²SCAN single point, 5 runs (spin-polarised): from 23 s to 93 s (both of those: 18 atoms, 90 k-points, light settings) on 16 vCPUs (AMD EPYC), summing to 4.3 min.", "r²SCAN relaxation, 2 runs (spin-polarised): 5 s (18 atoms, 90 k-points, 5 steps) and 6 s (36 atoms, 128 k-points, 4 steps) on one H100 GPU.", "r²SCAN single point, 5 runs (18 atoms, 90 k-points, spin-polarised, light settings): 1.9 to 11 min each on 4 vCPUs, summing to 29 min.", "r²SCAN single point, 3 runs (18 atoms, 90 k-points, spin-polarised, light settings): 83 s to 5.9 min each on 16 vCPUs (AMD EPYC), summing to 9.9 min.", "r²SCAN single point, 2 runs (18 atoms, 90 k-points, spin-polarised, light settings): 11 to 31 s each on one H100 GPU.", "r²SCAN single point, with its SCF unconverged (18 atoms, 90 k-points, spin-polarised, light settings): 8.0 min on 4 vCPUs (AMD EPYC 9R45).", "r²SCAN single point with band energies (18 atoms, 256 k-points, bands at 127 k-points, spin-polarised): 56 s on 16 vCPUs (AMD EPYC).", "r²SCAN single point with density of states (18 atoms, 48 k-points, 384-point k-mesh for the density of states, spin-polarised): 65 s on 4 vCPUs (AMD EPYC).", "r²SCAN+SOC single point with density of states (18 atoms, 48 k-points, 384-point k-mesh for the density of states): 26 s on one H100 GPU.", "Together these used 16 vCPU-hours and 99 s of an H100."]}}